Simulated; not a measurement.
{"material": "amorphous La₀.₇B₀.₃O₁.₂₉N₀.₁₄ on GaN", "family": "amorphous insulators on GaN and silicon carbide", "design": {"channel": "GaN", "host": "La", "guest": "B", "share": 0.3, "nitrogen": 0.1}, "what": "one periodic stack of amorphous La₀.₇B₀.₃O₁.₂₉N₀.₁₄ and GaN(0001), with two interfaces", "formula": "Ga120La30B13H18N127O63", "method": "Quenched from the melt with the learned potential PET-MAD, and partly relaxed in r²SCAN with the channel's inner planes held. The barriers use this stack's line-up, HSE06 edges for the channel, and dielectric-dependent PBE0 edges for the vibrating glass. The channel is two mirrored halves, whose backs are capped with hydrogen and face each other across a gap.", "check_against_measurements": {"summary": "Barriers for holes were compared with 18 photoemission values from three groups, mostly of simple oxides on GaN. A change of insulator within one group's values was 0.63 eV off, against 1.03 eV for predicting no change, but among the metal oxides alone it was hardly better than predicting no change. Barriers for electrons failed the same check (1.6 eV off, no better than no change), and oxynitrides, the interface's own dipole and the other properties are unchecked.", "properties": {"barrier for holes": {"bar": "missed, with an error in a change of 0.63 eV, where 0.5 was allowed and predicting no change gives 1.03", "least_change_taken_as_resolved": "0.65 eV"}}, "failed": {"barrier for electrons": "an error in a change of 1.63 eV, against a bar of 0.50 and 1.60 for predicting no change"}}, "known_limit": "Against 12 measured cases on GaN and SiC, ten of this method's conduction edges were within about 0.8 eV, as often high as low. MgO's was about 3 eV too low, and that of an oxide of Al and Ti 1.5 eV too high. So a change in the barrier for electrons between insulators was no better than predicting none.", "caveats": ["By our own rule, a cell is partly crystallised if its cations' strongest Bragg peak is over half a perfect crystal's. Glassy ones have 0.15 to 0.4 of it, and some lie between.", "The hybrid's gaps of these glasses can miss those of real films by about 2 eV either way. Silica's is 9.9 eV against a measured 8.9 (Afanas'ev and Stesmans, 2000), and MgO's barriers on GaN are 2.3 eV for holes and 0.1 for electrons, against a measured 1.2 and 2.8 (Supardan and colleagues, 2019)."], "against_photoemission": "This very pair wasn't compared. In the check's La₂O₃ on GaN, the barrier for holes is 0.97 eV below one group's measured value. Nitrogen moves the valence edge, and this design may miss by another amount.", "quench_ps": 13.8, "partly_crystallised": false, "strongest_bragg_peak_of_the_cations": 0.232, "barriers_ev": {"electrons": 2.062, "holes": -0.314}, "r2scan_gap_at_one_k_point_ev": 1.766, "largest_force_left_ev_angstrom": 0.362, "structure_from_learned_potential": {"lattice_angstrom": [[9.567, 5.524, 0.0], [-9.567, 5.524, 0.0], [0.0, 0.0, 47.483]], "sites_fractional": [["Ga", 0.0032, 0.4985, 0.5901], ["Ga", 0.1779, 0.8391, 0.594], ["Ga", 0.991, 0.9872, 0.5918], ["Ga", 0.1579, 0.325, 0.5918], ["Ga", 0.3487, 0.6625, 0.5913], ["Ga", 0.3291, 0.1648, 0.5844], ["Ga", 0.496, 0.5165, 0.5915], ["Ga", 0.649, 0.8136, 0.5909], ["Ga", 0.4967, 0.999, 0.5898], ["Ga", 0.6665, 0.3341, 0.5891], ["Ga", 0.8357, 0.6629, 0.5875], ["Ga", 0.8218, 0.1562, 0.592], ["N", 0.1758, 0.6673, 0.5802], ["N", 0.335, 0.0027, 0.5756], ["N", 0.1582, 0.1581, 0.578], ["N", 0.3207, 0.4866, 0.576], ["N", 0.4986, 0.8368, 0.5759], ["N", 0.4973, 0.3397, 0.5805], ["N", 0.6712, 0.663, 0.5757], ["N", 0.8229, 0.9882, 0.5786], ["N", 0.6619, 0.1662, 0.5774], ["N", 0.8348, 0.4961, 0.5754], ["N", 0.0056, 0.8287, 0.578], ["N", 0.9917, 0.325, 0.5784], ["Ga", 0.1687, 0.6675, 0.5374], ["Ga", 0.3333, 0.9984, 0.5349], ["Ga", 0.1637, 0.1659, 0.5358], ["Ga", 0.3312, 0.4983, 0.5357], ["Ga", 0.5, 0.8338, 0.5354], ["Ga", 0.5011, 0.336, 0.5359], ["Ga", 0.6675, 0.6669, 0.5351], ["Ga", 0.8315, 0.9981, 0.5369], ["Ga", 0.6665, 0.1661, 0.536], ["Ga", 0.8342, 0.4998, 0.535], ["Ga", 0.0018, 0.8334, 0.5365], ["Ga", 0.9988, 0.3321, 0.5366], ["N", 0.0, 0.5, 0.5227], ["N", 0.1667, 0.8333, 0.5227], ["N", 0.0, 0.0, 0.5227], ["N", 0.1667, 0.3333, 0.5227], ["N", 0.3333, 0.6667, 0.5227], ["N", 0.3333, 0.1667, 0.5227], ["N", 0.5, 0.5, 0.5227], ["N", 0.6667, 0.8333, 0.5227], ["N", 0.5, 0.0, 0.5227], ["N", 0.6667, 0.3333, 0.5227], ["N", 0.8333, 0.6667, 0.5227], ["N", 0.8333, 0.1667, 0.5227], ["Ga", 0.0, 0.5, 0.4815], ["Ga", 0.1667, 0.8333, 0.4815], ["Ga", 0.0, 0.0, 0.4815], ["Ga", 0.1667, 0.3333, 0.4815], ["Ga", 0.3333, 0.6667, 0.4815], ["Ga", 0.3333, 0.1667, 0.4815], ["Ga", 0.5, 0.5, 0.4815], ["Ga", 0.6667, 0.8333, 0.4815], ["Ga", 0.5, 0.0, 0.4815], ["Ga", 0.6667, 0.3333, 0.4815], ["Ga", 0.8333, 0.6667, 0.4815], ["Ga", 0.8333, 0.1667, 0.4815], ["N", 0.1667, 0.6667, 0.468], ["N", 0.3333, 1.0, 0.468], ["N", 0.1667, 0.1667, 0.468], ["N", 0.3333, 0.5, 0.468], ["N", 0.5, 0.8333, 0.468], ["N", 0.5, 0.3333, 0.468], ["N", 0.6667, 0.6667, 0.468], ["N", 0.8333, 1.0, 0.468], ["N", 0.6667, 0.1667, 0.468], ["N", 0.8333, 0.5, 0.468], ["N", 0.0, 0.8333, 0.468], ["N", 1.0, 0.3333, 0.468], ["Ga", 0.1667, 0.6667, 0.4268], ["Ga", 0.3333, 1.0, 0.4268], ["Ga", 0.1667, 0.1667, 0.4268], ["Ga", 0.3333, 0.5, 0.4268], ["Ga", 0.5, 0.8333, 0.4268], ["Ga", 0.5, 0.3333, 0.4268], ["Ga", 0.6667, 0.6667, 0.4268], ["Ga", 0.8333, 1.0, 0.4268], ["Ga", 0.6667, 0.1667, 0.4268], ["Ga", 0.8333, 0.5, 0.4268], ["Ga", 0.0, 0.8333, 0.4268], ["Ga", 1.0, 0.3333, 0.4268], ["N", 0.0, 0.5, 0.4133], ["N", 0.1667, 0.8333, 0.4133], ["N", 0.0, 0.0, 0.4133], ["N", 0.1667, 0.3333, 0.4133], ["N", 0.3333, 0.6667, 0.4133], ["N", 0.3333, 0.1667, 0.4133], ["N", 0.5, 0.5, 0.4133], ["N", 0.6667, 0.8333, 0.4133], ["N", 0.5, 0.0, 0.4133], ["N", 0.6667, 0.3333, 0.4133], ["N", 0.8333, 0.6667, 0.4133], ["N", 0.8333, 0.1667, 0.4133], ["Ga", 0.0, 0.5, 0.3721], ["Ga", 0.1667, 0.8333, 0.3721], ["Ga", 0.0, 0.0, 0.3721], ["Ga", 0.1667, 0.3333, 0.3721], ["Ga", 0.3333, 0.6667, 0.3721], ["Ga", 0.3333, 0.1667, 0.3721], ["Ga", 0.5, 0.5, 0.3721], ["Ga", 0.6667, 0.8333, 0.3721], ["Ga", 0.5, 0.0, 0.3721], ["Ga", 0.6667, 0.3333, 0.3721], ["Ga", 0.8333, 0.6667, 0.3721], ["Ga", 0.8333, 0.1667, 0.3721], ["N", 0.1667, 0.6667, 0.3586], ["N", 0.3333, 1.0, 0.3586], ["N", 0.1667, 0.1667, 0.3586], ["N", 0.3333, 0.5, 0.3586], ["N", 0.5, 0.8333, 0.3586], ["N", 0.5, 0.3333, 0.3586], ["N", 0.6667, 0.6667, 0.3586], ["N", 0.8333, 1.0, 0.3586], ["N", 0.6667, 0.1667, 0.3586], ["N", 0.8333, 0.5, 0.3586], ["N", 0.0, 0.8333, 0.3586], ["N", 1.0, 0.3333, 0.3586], ["H", 0.3333, 1.0, 0.3371], ["H", 0.1667, 0.1667, 0.3371], ["H", 0.3333, 0.5, 0.3371], ["H", 0.5, 0.8333, 0.3371], ["H", 0.6667, 0.6667, 0.3371], ["H", 0.6667, 0.1667, 0.3371], ["H", 0.8333, 0.5, 0.3371], ["H", 0.0, 0.8333, 0.3371], ["H", 1.0, 0.3333, 0.3371], ["Ga", 0.0086, 0.5022, 0.9981], ["Ga", 0.1694, 0.8326, 0.007], ["Ga", 0.0025, 0.9993, 0.0028], ["Ga", 0.1606, 0.3286, 0.0026], ["Ga", 0.3489, 0.6641, 0.997], ["Ga", 0.3369, 0.1754, 0.0028], ["Ga", 0.4892, 0.5204, 0.9971], ["Ga", 0.6712, 0.8578, 0.9982], ["Ga", 0.5014, 0.0042, 0.0007], ["Ga", 0.6699, 0.3402, 0.9975], ["Ga", 0.8315, 0.6643, 0.9975], ["Ga", 0.8186, 0.1518, 0.0012], ["N", 0.1782, 0.6687, 0.0121], ["N", 0.3339, 0.0047, 0.0134], ["N", 0.1675, 0.1665, 0.0157], ["N", 0.3214, 0.4931, 0.0157], ["N", 0.4987, 0.8373, 0.0136], ["N", 0.5039, 0.3485, 0.0108], ["N", 0.6686, 0.6785, 0.0106], ["N", 0.8418, 0.0005, 0.0163], ["N", 0.6632, 0.1733, 0.0141], ["N", 0.8398, 0.5026, 0.0121], ["N", 1.0, 0.83, 0.013], ["N", 0.9907, 0.326, 0.0119], ["Ga", 0.1687, 0.6643, 0.0547], ["Ga", 0.3354, 0.0018, 0.0557], ["Ga", 0.1666, 0.1671, 0.0561], ["Ga", 0.3328, 0.4994, 0.0556], ["Ga", 0.4999, 0.8331, 0.0545], ["Ga", 0.5025, 0.3376, 0.0537], ["Ga", 0.667, 0.6688, 0.0531], ["Ga", 0.8334, 0.9994, 0.0561], ["Ga", 0.6666, 0.1684, 0.0548], ["Ga", 0.8341, 0.5, 0.0537], ["Ga", 0.9977, 0.8322, 0.0554], ["Ga", 0.9982, 0.3321, 0.0543], ["N", 0.0, 0.5, 0.0682], ["N", 0.1667, 0.8333, 0.0682], ["N", 0.0, 0.0, 0.0682], ["N", 0.1667, 0.3333, 0.0682], ["N", 0.3333, 0.6667, 0.0682], ["N", 0.3333, 0.1667, 0.0682], ["N", 0.5, 0.5, 0.0682], ["N", 0.6667, 0.8333, 0.0682], ["N", 0.5, 0.0, 0.0682], ["N", 0.6667, 0.3333, 0.0682], ["N", 0.8333, 0.6667, 0.0682], ["N", 0.8333, 0.1667, 0.0682], ["Ga", 0.0, 0.5, 0.1094], ["Ga", 0.1667, 0.8333, 0.1094], ["Ga", 0.0, 0.0, 0.1094], ["Ga", 0.1667, 0.3333, 0.1094], ["Ga", 0.3333, 0.6667, 0.1094], ["Ga", 0.3333, 0.1667, 0.1094], ["Ga", 0.5, 0.5, 0.1094], ["Ga", 0.6667, 0.8333, 0.1094], ["Ga", 0.5, 0.0, 0.1094], ["Ga", 0.6667, 0.3333, 0.1094], ["Ga", 0.8333, 0.6667, 0.1094], ["Ga", 0.8333, 0.1667, 0.1094], ["N", 0.1667, 0.6667, 0.1229], ["N", 0.3333, 1.0, 0.1229], ["N", 0.1667, 0.1667, 0.1229], ["N", 0.3333, 0.5, 0.1229], ["N", 0.5, 0.8333, 0.1229], ["N", 0.5, 0.3333, 0.1229], ["N", 0.6667, 0.6667, 0.1229], ["N", 0.8333, 1.0, 0.1229], ["N", 0.6667, 0.1667, 0.1229], ["N", 0.8333, 0.5, 0.1229], ["N", 0.0, 0.8333, 0.1229], ["N", 1.0, 0.3333, 0.1229], ["Ga", 0.1667, 0.6667, 0.1641], ["Ga", 0.3333, 1.0, 0.1641], ["Ga", 0.1667, 0.1667, 0.1641], ["Ga", 0.3333, 0.5, 0.1641], ["Ga", 0.5, 0.8333, 0.1641], ["Ga", 0.5, 0.3333, 0.1641], ["Ga", 0.6667, 0.6667, 0.1641], ["Ga", 0.8333, 1.0, 0.1641], ["Ga", 0.6667, 0.1667, 0.1641], ["Ga", 0.8333, 0.5, 0.1641], ["Ga", 0.0, 0.8333, 0.1641], ["Ga", 1.0, 0.3333, 0.1641], ["N", 0.0, 0.5, 0.1776], ["N", 0.1667, 0.8333, 0.1776], ["N", 0.0, 0.0, 0.1776], ["N", 0.1667, 0.3333, 0.1776], ["N", 0.3333, 0.6667, 0.1776], ["N", 0.3333, 0.1667, 0.1776], ["N", 0.5, 0.5, 0.1776], ["N", 0.6667, 0.8333, 0.1776], ["N", 0.5, 0.0, 0.1776], ["N", 0.6667, 0.3333, 0.1776], ["N", 0.8333, 0.6667, 0.1776], ["N", 0.8333, 0.1667, 0.1776], ["Ga", 0.0, 0.5, 0.2188], ["Ga", 0.1667, 0.8333, 0.2188], ["Ga", 0.0, 0.0, 0.2188], ["Ga", 0.1667, 0.3333, 0.2188], ["Ga", 0.3333, 0.6667, 0.2188], ["Ga", 0.3333, 0.1667, 0.2188], ["Ga", 0.5, 0.5, 0.2188], ["Ga", 0.6667, 0.8333, 0.2188], ["Ga", 0.5, 0.0, 0.2188], ["Ga", 0.6667, 0.3333, 0.2188], ["Ga", 0.8333, 0.6667, 0.2188], ["Ga", 0.8333, 0.1667, 0.2188], ["N", 0.1667, 0.6667, 0.2323], ["N", 0.3333, 1.0, 0.2323], ["N", 0.1667, 0.1667, 0.2323], ["N", 0.3333, 0.5, 0.2323], ["N", 0.5, 0.8333, 0.2323], ["N", 0.5, 0.3333, 0.2323], ["N", 0.6667, 0.6667, 0.2323], ["N", 0.8333, 1.0, 0.2323], ["N", 0.6667, 0.1667, 0.2323], ["N", 0.8333, 0.5, 0.2323], ["N", 0.0, 0.8333, 0.2323], ["N", 1.0, 0.3333, 0.2323], ["H", 0.3333, 1.0, 0.2538], ["H", 0.1667, 0.1667, 0.2538], ["H", 0.3333, 0.5, 0.2538], ["H", 0.5, 0.8333, 0.2538], ["H", 0.6667, 0.6667, 0.2538], ["H", 0.6667, 0.1667, 0.2538], ["H", 0.8333, 0.5, 0.2538], ["H", 0.0, 0.8333, 0.2538], ["H", 1.0, 0.3333, 0.2538], ["O", 0.6721, 0.3367, 0.9584], ["La", 0.2194, 0.4878, 0.9295], ["La", 0.1482, 0.5942, 0.8591], ["O", 0.8231, 0.6176, 0.6277], ["La", 0.9069, 0.1079, 0.9316], ["O", 0.2513, 0.7051, 0.9092], ["O", 0.0445, 0.036, 0.9632], ["B", 0.3921, 0.258, 0.8116], ["O", 0.4754, 0.9891, 0.629], ["O", 0.1162, 0.8007, 0.6992], ["O", 0.4305, 0.2153, 0.8758], ["O", 0.0934, 0.2976, 0.6985], ["B", 0.564, 0.2383, 0.8715], ["La", 0.7366, 0.7702, 0.7229], ["La", 0.8223, 0.2357, 0.8727], ["N", 0.9382, 0.9497, 0.6904], ["O", 0.9837, 0.3505, 0.8369], ["La", 0.4094, 0.1998, 0.7142], ["O", 0.9647, 0.1141, 0.8818], ["N", 0.216, 0.8979, 0.6316], ["O", 0.8886, 0.9977, 0.7547], ["O", 0.2398, 0.4451, 0.8746], ["La", 0.7366, 0.6031, 0.8026], ["La", 0.4756, 0.211, 0.929], ["O", 0.6576, 0.2988, 0.8933], ["La", 0.1012, 0.2089, 0.748], ["O", 0.5932, 0.1832, 0.8484], ["B", 0.9799, 0.3167, 0.7062], ["N", 0.4958, 0.6587, 0.6183], ["O", 0.1321, 0.7961, 0.8823], ["O", 0.0419, 0.6248, 0.7566], ["B", 0.8115, 0.5597, 0.8743], ["O", 0.2919, 0.6522, 0.6754], ["O", 0.8123, 0.6337, 0.6979], ["O", 0.6916, 0.9733, 0.8612], ["La", 0.6304, 0.5108, 0.6673], ["O", 0.5078, 0.3562, 0.7973], ["O", 0.8236, 0.8501, 0.8217], ["O", 0.9925, 0.8018, 0.8031], ["La", 0.1046, 0.2318, 0.8424], ["B", 0.8358, 0.4962, 0.6287], ["O", 0.5705, 0.6667, 0.6856], ["N", 0.7252, 0.0195, 0.9698], ["O", 0.3491, 0.1178, 0.8077], ["O", 0.6256, 0.9794, 0.6938], ["O", 0.7699, 0.0814, 0.7864], ["La", 0.8312, 0.8644, 0.8741], ["B", 0.1907, 0.9011, 0.7194], ["O", 0.6401, 0.3407, 0.6943], ["La", 0.0061, 0.8052, 0.6585], ["O", 0.1638, 0.64, 0.8118], ["B", 0.0424, 0.9811, 0.7075], ["La", 0.5049, 0.8072, 0.6615], ["La", 0.1882, 0.6429, 0.7196], ["O", 0.7876, 0.4194, 0.7849], ["O", 0.0573, 0.5159, 0.9606], ["La", 0.0084, 0.4404, 0.789], ["La", 0.2023, 0.8268, 0.7832], ["O", 0.7985, 0.6221, 0.8987], ["La", 0.2974, 0.9919, 0.8535], ["B", 0.3519, 0.9787, 0.6435], ["N", 0.2985, 0.8994, 0.7347], ["La", 0.5188, 0.8693, 0.8953], ["O", 0.673, 0.5819, 0.7532], ["B", 0.2357, 0.819, 0.901], ["B", 0.9629, 0.8832, 0.8202], ["O", 0.1559, 0.2826, 0.9615], ["La", 0.7833, 0.4565, 0.7345], ["La", 0.6398, 0.6451, 0.9342], ["O", 0.4686, 0.4209, 0.9176], ["O", 0.7855, 0.1268, 0.63], ["La", 0.4692, 0.4725, 0.8685], ["O", 0.3829, 0.833, 0.8533], ["O", 0.1468, 0.3112, 0.6304], ["O", 0.343, 0.955, 0.9051], ["O", 0.0591, 0.9807, 0.8387], ["O", 0.9672, 0.9622, 0.6298], ["O", 0.7725, 0.8819, 0.9189], ["La", 0.6528, 0.1741, 0.6661], ["O", 0.7078, 0.3713, 0.6289], ["O", 0.8813, 0.2854, 0.6864], ["La", 0.8742, 0.4905, 0.9304], ["O", 0.4039, 0.3404, 0.6755], ["O", 0.5849, 0.1937, 0.745], ["O", 0.6565, 0.8497, 0.7678], ["O", 0.4561, 0.9375, 0.7896], ["La", 0.9566, 0.1309, 0.6573], ["La", 0.5263, 0.9452, 0.7416], ["N", 0.4361, 0.617, 0.9653], ["O", 0.392, 0.0498, 0.6685], ["O", 0.2944, 0.1689, 0.9634], ["O", 0.9699, 0.3427, 0.9137], ["O", 0.5648, 0.6911, 0.8867], ["O", 0.5022, 0.0194, 0.9613], ["O", 0.9626, 0.5072, 0.6286], ["O", 0.7306, 0.5535, 0.8515], ["O", 0.1634, 0.3471, 0.7862], ["O", 0.371, 0.6688, 0.7454], ["B", 0.7787, 0.9808, 0.771], ["O", 0.9032, 0.509, 0.8742], ["La", 0.2852, 0.4453, 0.6677], ["La", 0.4124, 0.5146, 0.7724], ["La", 0.5994, 0.1935, 0.7943], ["O", 0.3298, 0.3013, 0.8309], ["O", 0.9831, 0.3649, 0.7329], ["O", 0.6662, 0.0824, 0.924], ["La", 0.574, 0.8544, 0.8189], ["B", 0.1672, 0.162, 0.9624], ["N", 0.1519, 0.0121, 0.7243], ["B", 0.6301, 0.0408, 0.9517], ["O", 0.8281, 0.6485, 0.9594], ["O", 0.3347, 0.327, 0.7398], ["O", 0.5295, 0.6254, 0.8142]]}, "structure_after_r2scan": {"lattice_angstrom": [[9.567, 5.524, 0.0], [-9.567, 5.524, 0.0], [0.0, 0.0, 47.483]], "sites_fractional": [["Ga", 0.0057, 0.4997, 0.5906], ["Ga", 0.1789, 0.8402, 0.5943], ["Ga", 0.9919, 0.9889, 0.5917], ["Ga", 0.1629, 0.3287, 0.594], ["Ga", 0.352, 0.6645, 0.5914], ["Ga", 0.3289, 0.165, 0.5858], ["Ga", 0.499, 0.5208, 0.5918], ["Ga", 0.6517, 0.8163, 0.591], ["Ga", 0.4975, 0.9987, 0.59], ["Ga", 0.6678, 0.3332, 0.5891], ["Ga", 0.8353, 0.6624, 0.5872], ["Ga", 0.8248, 0.1577, 0.5924], ["N", 0.1774, 0.6683, 0.5802], ["N", 0.3365, 0.0043, 0.5758], ["N", 0.1598, 0.1604, 0.5782], ["N", 0.3234, 0.4885, 0.5762], ["N", 0.5002, 0.8386, 0.5754], ["N", 0.4985, 0.3401, 0.5807], ["N", 0.6734, 0.6647, 0.5751], ["N", 0.8245, 0.99, 0.5782], ["N", 0.6634, 0.1659, 0.5774], ["N", 0.8361, 0.4959, 0.5754], ["N", 0.0059, 0.829, 0.578], ["N", 0.9953, 0.327, 0.5788], ["Ga", 0.1691, 0.6676, 0.5377], ["Ga", 0.3336, 0.999, 0.5354], ["Ga", 0.1641, 0.1665, 0.5364], ["Ga", 0.331, 0.4982, 0.536], ["Ga", 0.5001, 0.834, 0.5355], ["Ga", 0.5008, 0.3361, 0.5366], ["Ga", 0.6676, 0.6671, 0.5351], ["Ga", 0.8313, 0.9982, 0.5371], ["Ga", 0.6666, 0.1658, 0.5363], ["Ga", 0.8344, 0.4998, 0.5352], ["Ga", 0.0018, 0.8335, 0.5367], ["Ga", 0.9995, 0.3323, 0.5373], ["N", 0.0, 0.5, 0.5227], ["N", 0.1667, 0.8333, 0.5227], ["N", 0.0, 0.0, 0.5227], ["N", 0.1667, 0.3333, 0.5227], ["N", 0.3333, 0.6667, 0.5227], ["N", 0.3333, 0.1667, 0.5227], ["N", 0.5, 0.5, 0.5227], ["N", 0.6667, 0.8333, 0.5227], ["N", 0.5, 0.0, 0.5227], ["N", 0.6667, 0.3333, 0.5227], ["N", 0.8333, 0.6667, 0.5227], ["N", 0.8333, 0.1667, 0.5227], ["Ga", 0.0, 0.5, 0.4815], ["Ga", 0.1667, 0.8333, 0.4815], ["Ga", 0.0, 0.0, 0.4815], ["Ga", 0.1667, 0.3333, 0.4815], ["Ga", 0.3333, 0.6667, 0.4815], ["Ga", 0.3333, 0.1667, 0.4815], ["Ga", 0.5, 0.5, 0.4815], ["Ga", 0.6667, 0.8333, 0.4815], ["Ga", 0.5, 0.0, 0.4815], ["Ga", 0.6667, 0.3333, 0.4815], ["Ga", 0.8333, 0.6667, 0.4815], ["Ga", 0.8333, 0.1667, 0.4815], ["N", 0.1667, 0.6667, 0.468], ["N", 0.3333, 1.0, 0.468], ["N", 0.1667, 0.1667, 0.468], ["N", 0.3333, 0.5, 0.468], ["N", 0.5, 0.8333, 0.468], ["N", 0.5, 0.3333, 0.468], ["N", 0.6667, 0.6667, 0.468], ["N", 0.8333, 1.0, 0.468], ["N", 0.6667, 0.1667, 0.468], ["N", 0.8333, 0.5, 0.468], ["N", 0.0, 0.8333, 0.468], ["N", 1.0, 0.3333, 0.468], ["Ga", 0.1667, 0.6667, 0.4268], ["Ga", 0.3333, 1.0, 0.4268], ["Ga", 0.1667, 0.1667, 0.4268], ["Ga", 0.3333, 0.5, 0.4268], ["Ga", 0.5, 0.8333, 0.4268], ["Ga", 0.5, 0.3333, 0.4268], ["Ga", 0.6667, 0.6667, 0.4268], ["Ga", 0.8333, 1.0, 0.4268], ["Ga", 0.6667, 0.1667, 0.4268], ["Ga", 0.8333, 0.5, 0.4268], ["Ga", 0.0, 0.8333, 0.4268], ["Ga", 1.0, 0.3333, 0.4268], ["N", 0.0, 0.5, 0.4133], ["N", 0.1667, 0.8333, 0.4133], ["N", 0.0, 0.0, 0.4133], ["N", 0.1667, 0.3333, 0.4133], ["N", 0.3333, 0.6667, 0.4133], ["N", 0.3333, 0.1667, 0.4133], ["N", 0.5, 0.5, 0.4133], ["N", 0.6667, 0.8333, 0.4133], ["N", 0.5, 0.0, 0.4133], ["N", 0.6667, 0.3333, 0.4133], ["N", 0.8333, 0.6667, 0.4133], ["N", 0.8333, 0.1667, 0.4133], ["Ga", 0.0, 0.5, 0.3721], ["Ga", 0.1667, 0.8333, 0.3721], ["Ga", 0.0, 0.0, 0.3721], ["Ga", 0.1667, 0.3333, 0.3721], ["Ga", 0.3333, 0.6667, 0.3721], ["Ga", 0.3333, 0.1667, 0.3721], ["Ga", 0.5, 0.5, 0.3721], ["Ga", 0.6667, 0.8333, 0.3721], ["Ga", 0.5, 0.0, 0.3721], ["Ga", 0.6667, 0.3333, 0.3721], ["Ga", 0.8333, 0.6667, 0.3721], ["Ga", 0.8333, 0.1667, 0.3721], ["N", 0.1667, 0.6667, 0.3586], ["N", 0.3333, 1.0, 0.3586], ["N", 0.1667, 0.1667, 0.3586], ["N", 0.3333, 0.5, 0.3586], ["N", 0.5, 0.8333, 0.3586], ["N", 0.5, 0.3333, 0.3586], ["N", 0.6667, 0.6667, 0.3586], ["N", 0.8333, 1.0, 0.3586], ["N", 0.6667, 0.1667, 0.3586], ["N", 0.8333, 0.5, 0.3586], ["N", 0.0, 0.8333, 0.3586], ["N", 1.0, 0.3333, 0.3586], ["H", 0.3333, 1.0, 0.3371], ["H", 0.1667, 0.1667, 0.3371], ["H", 0.3333, 0.5, 0.3371], ["H", 0.5, 0.8333, 0.3371], ["H", 0.6667, 0.6667, 0.3371], ["H", 0.6667, 0.1667, 0.3371], ["H", 0.8333, 0.5, 0.3371], ["H", 0.0, 0.8333, 0.3371], ["H", 1.0, 0.3333, 0.3371], ["Ga", 0.0072, 0.5014, 0.9975], ["Ga", 0.1692, 0.8332, 0.0064], ["Ga", 0.9978, 0.9983, 0.0022], ["Ga", 0.1593, 0.3296, 0.0019], ["Ga", 0.3532, 0.6704, 0.9983], ["Ga", 0.3341, 0.1755, 0.0025], ["Ga", 0.499, 0.526, 0.9988], ["Ga", 0.6524, 0.8413, 0.9943], ["Ga", 0.5011, 0.0076, 0.001], ["Ga", 0.6704, 0.3411, 0.9973], ["Ga", 0.8306, 0.6643, 0.9977], ["Ga", 0.8143, 0.1475, 0.0008], ["N", 0.1773, 0.6689, 0.0121], ["N", 0.3323, 0.0061, 0.0136], ["N", 0.1646, 0.1668, 0.0154], ["N", 0.3222, 0.494, 0.0148], ["N", 0.4982, 0.8436, 0.0147], ["N", 0.5027, 0.3472, 0.011], ["N", 0.6735, 0.6763, 0.0132], ["N", 0.8335, 0.993, 0.0149], ["N", 0.6632, 0.1752, 0.0144], ["N", 0.8401, 0.5027, 0.0122], ["N", 0.0006, 0.8312, 0.0127], ["N", 0.9894, 0.3249, 0.0118], ["Ga", 0.1687, 0.6646, 0.0544], ["Ga", 0.3353, 0.0019, 0.0555], ["Ga", 0.166, 0.1669, 0.0557], ["Ga", 0.3325, 0.4992, 0.0551], ["Ga", 0.5012, 0.8345, 0.0547], ["Ga", 0.5026, 0.3376, 0.0534], ["Ga", 0.6683, 0.6695, 0.0536], ["Ga", 0.8319, 0.9978, 0.0548], ["Ga", 0.6667, 0.1686, 0.0547], ["Ga", 0.834, 0.5001, 0.0534], ["Ga", 0.9974, 0.8322, 0.0549], ["Ga", 0.9976, 0.3316, 0.0538], ["N", 0.0, 0.5, 0.0682], ["N", 0.1667, 0.8333, 0.0682], ["N", 0.0, 0.0, 0.0682], ["N", 0.1667, 0.3333, 0.0682], ["N", 0.3333, 0.6667, 0.0682], ["N", 0.3333, 0.1667, 0.0682], ["N", 0.5, 0.5, 0.0682], ["N", 0.6667, 0.8333, 0.0682], ["N", 0.5, 0.0, 0.0682], ["N", 0.6667, 0.3333, 0.0682], ["N", 0.8333, 0.6667, 0.0682], ["N", 0.8333, 0.1667, 0.0682], ["Ga", 0.0, 0.5, 0.1094], ["Ga", 0.1667, 0.8333, 0.1094], ["Ga", 0.0, 0.0, 0.1094], ["Ga", 0.1667, 0.3333, 0.1094], ["Ga", 0.3333, 0.6667, 0.1094], ["Ga", 0.3333, 0.1667, 0.1094], ["Ga", 0.5, 0.5, 0.1094], ["Ga", 0.6667, 0.8333, 0.1094], ["Ga", 0.5, 0.0, 0.1094], ["Ga", 0.6667, 0.3333, 0.1094], ["Ga", 0.8333, 0.6667, 0.1094], ["Ga", 0.8333, 0.1667, 0.1094], ["N", 0.1667, 0.6667, 0.1229], ["N", 0.3333, 1.0, 0.1229], ["N", 0.1667, 0.1667, 0.1229], ["N", 0.3333, 0.5, 0.1229], ["N", 0.5, 0.8333, 0.1229], ["N", 0.5, 0.3333, 0.1229], ["N", 0.6667, 0.6667, 0.1229], ["N", 0.8333, 1.0, 0.1229], ["N", 0.6667, 0.1667, 0.1229], ["N", 0.8333, 0.5, 0.1229], ["N", 0.0, 0.8333, 0.1229], ["N", 1.0, 0.3333, 0.1229], ["Ga", 0.1667, 0.6667, 0.1641], ["Ga", 0.3333, 1.0, 0.1641], ["Ga", 0.1667, 0.1667, 0.1641], ["Ga", 0.3333, 0.5, 0.1641], ["Ga", 0.5, 0.8333, 0.1641], ["Ga", 0.5, 0.3333, 0.1641], ["Ga", 0.6667, 0.6667, 0.1641], ["Ga", 0.8333, 1.0, 0.1641], ["Ga", 0.6667, 0.1667, 0.1641], ["Ga", 0.8333, 0.5, 0.1641], ["Ga", 0.0, 0.8333, 0.1641], ["Ga", 1.0, 0.3333, 0.1641], ["N", 0.0, 0.5, 0.1776], ["N", 0.1667, 0.8333, 0.1776], ["N", 0.0, 0.0, 0.1776], ["N", 0.1667, 0.3333, 0.1776], ["N", 0.3333, 0.6667, 0.1776], ["N", 0.3333, 0.1667, 0.1776], ["N", 0.5, 0.5, 0.1776], ["N", 0.6667, 0.8333, 0.1776], ["N", 0.5, 0.0, 0.1776], ["N", 0.6667, 0.3333, 0.1776], ["N", 0.8333, 0.6667, 0.1776], ["N", 0.8333, 0.1667, 0.1776], ["Ga", 0.0, 0.5, 0.2188], ["Ga", 0.1667, 0.8333, 0.2188], ["Ga", 0.0, 0.0, 0.2188], ["Ga", 0.1667, 0.3333, 0.2188], ["Ga", 0.3333, 0.6667, 0.2188], ["Ga", 0.3333, 0.1667, 0.2188], ["Ga", 0.5, 0.5, 0.2188], ["Ga", 0.6667, 0.8333, 0.2188], ["Ga", 0.5, 0.0, 0.2188], ["Ga", 0.6667, 0.3333, 0.2188], ["Ga", 0.8333, 0.6667, 0.2188], ["Ga", 0.8333, 0.1667, 0.2188], ["N", 0.1667, 0.6667, 0.2323], ["N", 0.3333, 1.0, 0.2323], ["N", 0.1667, 0.1667, 0.2323], ["N", 0.3333, 0.5, 0.2323], ["N", 0.5, 0.8333, 0.2323], ["N", 0.5, 0.3333, 0.2323], ["N", 0.6667, 0.6667, 0.2323], ["N", 0.8333, 1.0, 0.2323], ["N", 0.6667, 0.1667, 0.2323], ["N", 0.8333, 0.5, 0.2323], ["N", 0.0, 0.8333, 0.2323], ["N", 1.0, 0.3333, 0.2323], ["H", 0.3333, 1.0, 0.2538], ["H", 0.1667, 0.1667, 0.2538], ["H", 0.3333, 0.5, 0.2538], ["H", 0.5, 0.8333, 0.2538], ["H", 0.6667, 0.6667, 0.2538], ["H", 0.6667, 0.1667, 0.2538], ["H", 0.8333, 0.5, 0.2538], ["H", 0.0, 0.8333, 0.2538], ["H", 1.0, 0.3333, 0.2538], ["O", 0.6704, 0.3396, 0.9583], ["La", 0.2084, 0.4738, 0.9233], ["La", 0.1388, 0.5992, 0.8573], ["O", 0.8132, 0.6108, 0.6269], ["La", 0.8977, 0.106, 0.9308], ["O", 0.241, 0.7008, 0.908], ["O", 0.0395, 0.0406, 0.9629], ["B", 0.3731, 0.2388, 0.8099], ["O", 0.4733, 0.9834, 0.6289], ["O", 0.1071, 0.8002, 0.6973], ["O", 0.4222, 0.2127, 0.8786], ["O", 0.0636, 0.2618, 0.7046], ["B", 0.5552, 0.2401, 0.8719], ["La", 0.725, 0.7595, 0.7205], ["La", 0.8121, 0.2367, 0.8711], ["N", 0.933, 0.9439, 0.6897], ["O", 0.9766, 0.3517, 0.836], ["La", 0.3996, 0.1801, 0.7129], ["O", 0.9596, 0.1147, 0.8816], ["N", 0.2145, 0.9, 0.6317], ["O", 0.8629, 0.9785, 0.7539], ["O", 0.2329, 0.4447, 0.8736], ["La", 0.7246, 0.5961, 0.8016], ["La", 0.4714, 0.2059, 0.9291], ["O", 0.6535, 0.3042, 0.8929], ["La", 0.0848, 0.1822, 0.7513], ["O", 0.5791, 0.1873, 0.8479], ["B", 0.9594, 0.296, 0.7097], ["N", 0.5055, 0.669, 0.6174], ["O", 0.1262, 0.7995, 0.8816], ["O", 0.0221, 0.6186, 0.7555], ["B", 0.8051, 0.561, 0.8734], ["O", 0.269, 0.6239, 0.6752], ["O", 0.798, 0.6219, 0.6957], ["O", 0.6841, 0.9801, 0.8603], ["La", 0.6173, 0.4898, 0.6651], ["O", 0.4823, 0.3397, 0.7946], ["O", 0.8054, 0.8449, 0.8213], ["O", 0.973, 0.8017, 0.8004], ["La", 0.0992, 0.2334, 0.8417], ["B", 0.834, 0.494, 0.6283], ["O", 0.5447, 0.6362, 0.6855], ["N", 0.7207, 0.0261, 0.969], ["O", 0.3273, 0.0986, 0.8041], ["O", 0.6126, 0.955, 0.6932], ["O", 0.7384, 0.0534, 0.7856], ["La", 0.8232, 0.8683, 0.8724], ["B", 0.1783, 0.8926, 0.7189], ["O", 0.6293, 0.3254, 0.6931], ["La", 0.9951, 0.802, 0.6573], ["O", 0.1507, 0.6431, 0.8106], ["B", 0.0338, 0.9738, 0.7075], ["La", 0.4782, 0.7818, 0.6612], ["La", 0.1576, 0.6318, 0.7174], ["O", 0.7726, 0.4075, 0.7848], ["O", 0.0508, 0.5169, 0.9602], ["La", 0.0001, 0.4393, 0.7879], ["La", 0.1886, 0.8309, 0.7821], ["O", 0.7939, 0.6272, 0.8974], ["La", 0.2879, 0.9983, 0.8536], ["B", 0.3503, 0.9734, 0.6436], ["N", 0.2847, 0.8839, 0.7333], ["La", 0.5124, 0.8721, 0.8943], ["O", 0.6604, 0.5715, 0.7522], ["B", 0.2286, 0.8177, 0.9004], ["B", 0.9446, 0.8798, 0.8186], ["O", 0.1578, 0.2876, 0.961], ["La", 0.7684, 0.4441, 0.734], ["La", 0.6362, 0.6468, 0.9323], ["O", 0.447, 0.429, 0.9174], ["O", 0.7927, 0.129, 0.6302], ["La", 0.465, 0.4727, 0.8668], ["O", 0.374, 0.8385, 0.8526], ["O", 0.1561, 0.3161, 0.632], ["O", 0.3345, 0.9521, 0.9062], ["O", 0.0428, 0.9772, 0.837], ["O", 0.9653, 0.9641, 0.6294], ["O", 0.7561, 0.8837, 0.9177], ["La", 0.6534, 0.1585, 0.6666], ["O", 0.7103, 0.3651, 0.6288], ["O", 0.8737, 0.28, 0.6881], ["La", 0.874, 0.4963, 0.9298], ["O", 0.392, 0.3193, 0.674], ["O", 0.5701, 0.1768, 0.744], ["O", 0.6304, 0.8225, 0.7667], ["O", 0.4371, 0.9205, 0.7882], ["La", 0.9756, 0.1458, 0.657], ["La", 0.5114, 0.9277, 0.7406], ["N", 0.488, 0.6646, 0.9709], ["O", 0.3905, 0.0364, 0.6695], ["O", 0.29, 0.1673, 0.9633], ["O", 0.9699, 0.3462, 0.9124], ["O", 0.5564, 0.693, 0.884], ["O", 0.4979, 0.0256, 0.9619], ["O", 0.964, 0.5139, 0.6285], ["O", 0.7217, 0.5491, 0.8508], ["O", 0.1569, 0.3356, 0.7871], ["O", 0.346, 0.629, 0.7378], ["B", 0.7509, 0.9553, 0.7701], ["O", 0.8979, 0.512, 0.8739], ["La", 0.3, 0.4398, 0.6904], ["La", 0.4038, 0.5062, 0.7705], ["La", 0.5842, 0.1801, 0.793], ["O", 0.3195, 0.2714, 0.8329], ["O", 0.9601, 0.3512, 0.7356], ["O", 0.6556, 0.0871, 0.9235], ["La", 0.5551, 0.8419, 0.8189], ["B", 0.1646, 0.1645, 0.9619], ["N", 0.1383, 0.9997, 0.726], ["B", 0.6253, 0.0477, 0.9514], ["O", 0.8226, 0.6503, 0.9595], ["O", 0.3181, 0.3254, 0.734], ["O", 0.5122, 0.6104, 0.8144]]}, "definitions": "The barrier for holes is the channel's valence edge less the insulator's, and that for electrons is the insulator's conduction edge less the channel's. By our own rule, the glass's valence edge passes over one filled level for every 20 anions, which in oxides usually puts it 0.2 to 0.7 eV under the highest, and with nitrogen can put it further. Its conduction edge passes over up to as many empty levels that are spread over fewer than ten atoms.", "run_times": ["r²SCAN and HSE06 on the channel's crystal (4 atoms): 11 s on 16 vCPUs (Intel Xeon).", "melt, quench and vibrations of the glass with PET-MAD, 6 runs (97 atoms): 753 to 2,177 s each on 4 vCPUs (AMD EPYC, Intel Xeon).", "r²SCAN relaxation of the glass in the DFT code, 6 runs (97 atoms): 154 to 591 s each on 16 vCPUs (AMD EPYC, Intel Xeon).", "levels of the glass in the DFT code, once with HSE06 and twice with dielectric-dependent PBE0, 6 runs (97 atoms): 219 to 763 s each on 16 vCPUs (AMD EPYC, Intel Xeon).", "melt and quench of the insulator on the channel with PET-MAD, 10 runs (281 atoms): 943 to 2,924 s each on 16 vCPUs (AMD EPYC).", "r²SCAN relaxation of the stack in the DFT code, 10 runs (371 atoms): 449 to 1,200 s each on 16 vCPUs (AMD EPYC, Intel Xeon)."]}